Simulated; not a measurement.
{"formula": "GeO2", "crystal": "rutile GeO2", "space_group": "P4_2/mnm", "property": "how much a point defect lowers the lattice thermal conductivity", "of": {"defect": "Ga on Ge's site", "site": "2a (0, 0, 0)", "charge": -1, "unpaired_electrons": 0, "guest's_distance_from_that_site_in_r²SCAN_Å": 0.0, "masses_amu": {"Ga": 69.7, "Ge": 72.6}, "1e20_per_cm3_as_percent_of_the_atoms": 0.094}, "series": ["Defects on Ge's site in rutile GeO2, at a charge of −1, as scatterers of heat", "Ga on Ge's site in rutile GeO2, at each charge, as a scatterer of heat", "Ga on Ge's site in different crystals, at a charge of −1, as a scatterer of heat"], "method": {"programs": "VASP 6.6.1 for the forces, phono3py 4.13 for three-phonon scattering and the Boltzmann equation, FourPhonon 1.3 for four-phonon scattering, and our own scripts for the sum over the three lowest branches, isotope scattering (by Tamura's formula), relaxations, force constants and T-matrix", "steps": ["The defect's spin and starting structure were taken from a separate search of ours in VASP, among several structures. By that search's energies in r²SCAN, set against HSE06's band edges, this is its stable charge for Fermi levels from 0.66 to 3.76 eV above the valence-band top, in a gap of 3.76 eV.", "It was relaxed in r²SCAN in supercells of 72 and 192 sites, and from r²SCAN's structure in HSE06 and in PBEsol in 72, each at that method's own lattice constants, in a uniform background charge. Its distances and stretching constants are given for the large supercell in r²SCAN, and for the small one in the other two.", "In each of those, force constants were calculated for the guest and its first neighbours, and for any far-moved or spin-bearing atoms and their neighbours, by moves of ±0.02 Å, with symmetry used for equivalent atoms. In r²SCAN's small supercell that was done for the nearest 9 atoms, out to about the second neighbours, and every method takes the outer ones' part from there. HSE06 and PBEsol take the change from the small supercell to the large one from r²SCAN. Further out, to about 8 Å, the change in the force constants comes from the defect's strain and the pure crystal's third-order constants.", "Each phonon's rate of scattering is the T-matrix's, which holds to all orders for one defect in an endless crystal (after Mingo and others, 2010). It's averaged over the defect's orientations, multiplied by the concentration, and added to the phonon's other rates. A rate that is given for a frequency is a weighted mean over the phonons within about 12% of it, each scaled to it as the fourth power (or within about 20% and as the square, for the pure crystal's). So near a sharp resonance it can be far from the rate at that very frequency. Mass and bonds interfere, so their separate parts don't add up to the whole. A resonance here is a frequency at which one scattering channel's phase shift rises through an odd multiple of π/2, where that channel scatters as strongly as it can. It may be sharp or very broad, and is counted only if the shift goes on by at least 0.1π before it falls back. The shifts are found with the crystal's spectrum smoothed over about 0.2% of its highest frequency, so a resonance that needs a sharper feature of that spectrum, such as a flat band's edge, isn't counted. In 200 tests on coarser grids of frequencies and wavevectors, 96% gave the same result within 3%. In the others the lowest resonance moved by up to 60%, or was found on only one grid.", "The pure crystal was relaxed in each method, at 0 K and with no thermal expansion. HSE06's was relaxed in r²SCAN with the hybrid's change in the forces and stress added, as found in a supercell of 72 atoms.", "Its harmonic force constants come from moving each atom by ±0.02 Å, in r²SCAN in a supercell of 192 atoms. HSE06's and PBEsol's are those, plus the method's own difference from r²SCAN in 72 atoms. Each supercell has one k-point, away from Γ, and a cutoff of 420 eV. The host's Ge has its d shell in the PAW core. The dipoles' long-range part has VASP's Born charges in PBEsol, and the electronic permittivity in r²SCAN from our DFT code. It's multiplied by 1.07 in HSE06 and 0.89 in PBEsol, as fitted to their distant force constants.", "Its third- and fourth-order constants were fitted to the forces in small, randomly shaken supercells, in r²SCAN and in PBEsol. HSE06 has no fit of its own. It takes r²SCAN's, with the third order multiplied by 0.98, the ratio of the two methods' cubic forces in one shaken supercell.", "The conductivity is the lattice's alone, with three-phonon, four-phonon and natural isotope scattering, and is a mean over directions unless one is named. Relaxation times were summed over a mesh of 5,625 wavevectors, except in the three lowest branches, which our own script summed over 6,000 distinct ones that crowd towards Γ. There the three- and four-phonon rates are interpolated, with the three-phonon ones near Γ calculated on meshes two and four times as fine. For longer waves than were calculated, both are taken to fall as the square of the frequency. What the full solution of the Boltzmann equation adds to the relaxation times' result was taken from a mesh of 1,053 wavevectors, and the tunnelling between branches was added."], "known_error": "This method missed our pass mark against measurements at 300 K. For 11 impurities that give few free carriers, r²SCAN's added thermal resistivity is typically off by a factor of 1.6, either way, where the mark was 1.5. The worst three are off by 2.5 to 3, and the conductivity itself typically by 22%. Of 21 pairs of their samples that differ clearly, 15 are in the right order. A twelfth impurity gave no result. No oxide is in that check. It's much worse for dopants that give free carriers. For five in Si, 3C-SiC and GaN, the measured added resistivity is typically four times r²SCAN's, and can be far more, probably because the carriers' own scattering is left out. So these values aren't those of a crystal with that many free carriers. The change in the force constants is cut off beyond the nearest atoms, in every method alike. Against r²SCAN's own forces for a frozen sound wave, on ten dopants, that put the bonds' part of the scattering off by about 10% in the middle of the acoustic band, and by a typical factor of 1.5 (2.7 at worst) at the lowest frequencies tested, either way. Against published calculations of 12 defects, r²SCAN's added resistivity is within 40% for nine. For three shallow dopants it's about two to four times smaller than theirs, which we haven't explained."}, "results": {"r²SCAN": {"mean_conductivity_at_300_K_without_free_carriers_W_per_m_K": {"pure": 53.2, "1e17 per cm³": 53.2, "1e18 per cm³": 53.2, "1e19 per cm³": 53.0, "1e20 per cm³": 51.2, "1e21 per cm³": 41.3}, "defects_per_cm3_that_lower_it_by": {"a tenth": 3.2e+20, "half": "over 1e21"}, "with_1e20_defects_per_cm3": {"fall_at_300_K_percent": 3.7, "added_thermal_resistivity_at_300_K_m_K_per_kW": 0.72, "conductivity_at_300_K_with_part_of_the_scattering_W_per_m_K": {"the change of mass alone": 53.2, "the change of the bonds alone": 51.0}, "other_conductivities_W_per_m_K": {"across c, at 300 K": {"pure": 44.8, "with_defects": 43.3}, "along c, at 300 K": {"pure": 69.9, "with_defects": 67.2}, "at 200 K": {"pure": 94.8, "with_defects": 89.0}, "at 400 K": {"pure": 36.8, "with_defects": 35.9}, "at 600 K": {"pure": 22.9, "with_defects": 22.5}, "with boundaries that limit free paths to 20 nm, at 300 K": {"pure": 15.3, "with_defects": 14.8}, "with boundaries that limit free paths to 100 nm, at 300 K": {"pure": 28.5, "with_defects": 27.2}, "with boundaries that limit free paths to 1000 nm, at 300 K": {"pure": 43.2, "with_defects": 41.4}}, "below_which_half_of_the_heat_is_carried_by_relaxation_times_at_300_K": {"frequency_THz": {"pure": 4.1}, "free_path_nm": {"pure": 68}}, "mean_scattering_rates_of_phonons_at_300_K_per_ns": {"1.5 THz": {"by_the_defects": 0.022, "by_their_mass_alone": 0.00025, "by_their_bonds_alone": 0.023, "in_the_pure_crystal": 12}, "2 THz": {"by_the_defects": 0.068, "by_their_mass_alone": 0.00083, "by_their_bonds_alone": 0.072, "in_the_pure_crystal": 22}, "3 THz": {"by_the_defects": 0.44, "by_their_mass_alone": 0.0051, "by_their_bonds_alone": 0.51, "in_the_pure_crystal": 47}, "4 THz": {"by_the_defects": 3.5, "by_their_mass_alone": 0.027, "by_their_bonds_alone": 4.5, "in_the_pure_crystal": 77}, "6 THz": {"by_the_defects": 16, "by_their_mass_alone": 0.27, "by_their_bonds_alone": 18, "in_the_pure_crystal": 200}, "8 THz": {"by_the_defects": 22, "by_their_mass_alone": 0.23, "by_their_bonds_alone": 23, "in_the_pure_crystal": 260}}}, "lowest_resonance": {"frequency_THz": 9.3}, "the_guest's_neighbours": [{"to": "4 O", "distance_Å": 1.94, "stretching_constant_eV_per_Å2": 6.6}, {"to": "2 O", "distance_Å": 1.96, "stretching_constant_eV_per_Å2": 5.1}], "Ge's_neighbours_in_the_pure_crystal": [{"to": "4 O", "distance_Å": 1.89, "stretching_constant_eV_per_Å2": 8.7}, {"to": "2 O", "distance_Å": 1.91, "stretching_constant_eV_per_Å2": 6.1}], "principal_stiffnesses_against_moving_that_atom_alone_eV_per_Å2": {"Ga": [16.6, 17.1, 29.1], "Ge in the pure crystal": [23.8, 25.5, 39.6]}}, "HSE06": {"mean_conductivity_at_300_K_without_free_carriers_W_per_m_K": {"pure": 51.7, "1e17 per cm³": 51.7, "1e18 per cm³": 51.6, "1e19 per cm³": 51.4, "1e20 per cm³": 49.6, "1e21 per cm³": 39.5}, "defects_per_cm3_that_lower_it_by": {"a tenth": 2.9e+20, "half": "over 1e21"}, "with_1e20_defects_per_cm3": {"fall_at_300_K_percent": 4.0, "added_thermal_resistivity_at_300_K_m_K_per_kW": 0.81, "conductivity_at_300_K_with_part_of_the_scattering_W_per_m_K": {"the change of mass alone": 51.6, "the change of the bonds alone": 49.3}, "other_conductivities_W_per_m_K": {"across c, at 300 K": {"pure": 43.1, "with_defects": 41.5}, "along c, at 300 K": {"pure": 68.7, "with_defects": 65.8}, "at 200 K": {"pure": 91.6, "with_defects": 85.5}, "at 400 K": {"pure": 35.8, "with_defects": 34.8}, "at 600 K": {"pure": 22.4, "with_defects": 22.0}, "with boundaries that limit free paths to 20 nm, at 300 K": {"pure": 15.3, "with_defects": 14.7}, "with boundaries that limit free paths to 100 nm, at 300 K": {"pure": 27.9, "with_defects": 26.6}, "with boundaries that limit free paths to 1000 nm, at 300 K": {"pure": 42.1, "with_defects": 40.2}}, "below_which_half_of_the_heat_is_carried_by_relaxation_times_at_300_K": {"frequency_THz": {"pure": 4.1}, "free_path_nm": {"pure": 66}}, "mean_scattering_rates_of_phonons_at_300_K_per_ns": {"1.5 THz": {"by_the_defects": 0.026, "by_their_mass_alone": 0.00025, "by_their_bonds_alone": 0.026, "in_the_pure_crystal": 13}, "2 THz": {"by_the_defects": 0.079, "by_their_mass_alone": 0.00084, "by_their_bonds_alone": 0.084, "in_the_pure_crystal": 22}, "3 THz": {"by_the_defects": 0.53, "by_their_mass_alone": 0.0052, "by_their_bonds_alone": 0.62, "in_the_pure_crystal": 49}, "4 THz": {"by_the_defects": 4.5, "by_their_mass_alone": 0.028, "by_their_bonds_alone": 5.8, "in_the_pure_crystal": 82}, "6 THz": {"by_the_defects": 19, "by_their_mass_alone": 0.27, "by_their_bonds_alone": 21, "in_the_pure_crystal": 220}, "8 THz": {"by_the_defects": 24, "by_their_mass_alone": 0.22, "by_their_bonds_alone": 25, "in_the_pure_crystal": 270}}}, "lowest_resonance": {"frequency_THz": 9.3}, "the_guest's_neighbours": [{"to": "4 O", "distance_Å": 1.94, "stretching_constant_eV_per_Å2": 6.0}, {"to": "2 O", "distance_Å": 1.96, "stretching_constant_eV_per_Å2": 4.3}], "Ge's_neighbours_in_the_pure_crystal": [{"to": "4 O", "distance_Å": 1.88, "stretching_constant_eV_per_Å2": 8.5}, {"to": "2 O", "distance_Å": 1.91, "stretching_constant_eV_per_Å2": 5.4}], "principal_stiffnesses_against_moving_that_atom_alone_eV_per_Å2": {"Ga": [15.9, 15.9, 28.2], "Ge in the pure crystal": [23.2, 25.6, 39.7]}}, "PBEsol": {"mean_conductivity_at_300_K_without_free_carriers_W_per_m_K": {"pure": 44.9, "1e17 per cm³": 44.9, "1e18 per cm³": 44.8, "1e19 per cm³": 44.7, "1e20 per cm³": 43.2, "1e21 per cm³": 34.6}, "defects_per_cm3_that_lower_it_by": {"a tenth": 3.1e+20, "half": "over 1e21"}, "with_1e20_defects_per_cm3": {"fall_at_300_K_percent": 3.7, "added_thermal_resistivity_at_300_K_m_K_per_kW": 0.87, "conductivity_at_300_K_with_part_of_the_scattering_W_per_m_K": {"the change of mass alone": 44.8, "the change of the bonds alone": 43.0}, "other_conductivities_W_per_m_K": {"across c, at 300 K": {"pure": 37.7, "with_defects": 36.3}, "along c, at 300 K": {"pure": 59.1, "with_defects": 56.9}, "at 200 K": {"pure": 78.8, "with_defects": 73.8}, "at 400 K": {"pure": 31.2, "with_defects": 30.4}, "at 600 K": {"pure": 19.5, "with_defects": 19.2}, "with boundaries that limit free paths to 20 nm, at 300 K": {"pure": 13.9, "with_defects": 13.5}, "with boundaries that limit free paths to 100 nm, at 300 K": {"pure": 25.1, "with_defects": 24.1}, "with boundaries that limit free paths to 1000 nm, at 300 K": {"pure": 37.1, "with_defects": 35.5}}, "below_which_half_of_the_heat_is_carried_by_relaxation_times_at_300_K": {"frequency_THz": {"pure": 4.0}, "free_path_nm": {"pure": 59}}, "mean_scattering_rates_of_phonons_at_300_K_per_ns": {"1.5 THz": {"by_the_defects": 0.028, "by_their_mass_alone": 0.00031, "by_their_bonds_alone": 0.029, "in_the_pure_crystal": 17}, "2 THz": {"by_the_defects": 0.09, "by_their_mass_alone": 0.001, "by_their_bonds_alone": 0.097, "in_the_pure_crystal": 29}, "3 THz": {"by_the_defects": 0.71, "by_their_mass_alone": 0.0067, "by_their_bonds_alone": 0.84, "in_the_pure_crystal": 55}, "4 THz": {"by_the_defects": 6.4, "by_their_mass_alone": 0.038, "by_their_bonds_alone": 8.2, "in_the_pure_crystal": 94}, "6 THz": {"by_the_defects": 16, "by_their_mass_alone": 0.2, "by_their_bonds_alone": 18, "in_the_pure_crystal": 220}, "8 THz": {"by_the_defects": 27, "by_their_mass_alone": 0.13, "by_their_bonds_alone": 28, "in_the_pure_crystal": 240}}}, "lowest_resonance": {"frequency_THz": 8.5}, "the_guest's_neighbours": [{"to": "4 O", "distance_Å": 1.95, "stretching_constant_eV_per_Å2": 5.8}, {"to": "2 O", "distance_Å": 1.97, "stretching_constant_eV_per_Å2": 4.3}], "Ge's_neighbours_in_the_pure_crystal": [{"to": "4 O", "distance_Å": 1.9, "stretching_constant_eV_per_Å2": 8.0}, {"to": "2 O", "distance_Å": 1.93, "stretching_constant_eV_per_Å2": 5.4}], "principal_stiffnesses_against_moving_that_atom_alone_eV_per_Å2": {"Ga": [14.6, 14.7, 26.1], "Ge in the pure crystal": [21.4, 23.1, 36.2]}}}, "agreement": "At 300 K, 1e20 of these defects per cm³ lower the mean conductivity by 3.7% in r²SCAN, 4% in HSE06 and 3.7% in PBEsol. So the methods roughly agree on the added resistivity, whose largest value is 1.20 times the smallest. Beside that of the Ge that it replaces, the guest's mean stiffness is 29% lower in r²SCAN, 32% lower in HSE06 and 31% lower in PBEsol. In every method the change of the bonds alone scatters more than that of mass. The lowest resonance is at 9.3 THz in r²SCAN, 9.3 THz in HSE06 and 8.5 THz in PBEsol.", "structure": {"host": {"cell_in_Å": {"r²SCAN": {"a": 4.421, "c": 2.888}, "HSE06": {"a": 4.417, "c": 2.879}, "PBEsol": {"a": 4.449, "c": 2.909}}, "sites_in_r²SCAN": [["Ge", "2a", 0.0, 0.0, 0.0], ["O", "4f", 0.3057, 0.3057, 0.0]], "starting_structure": "a measured one from the Crystallography Open Database"}, "the_guest's_place_in_r²SCAN_as_fractions_of_the_cell": [0.0, 0.0, 0.0], "nearby_atoms_in_r²SCAN_in_Å_from_the_guest_with_x_along_a_and_y_in_the_plane_of_a_and_b": [["Ga", 0.0, 0.0, 0.0], ["O", 0.88, -0.88, 1.5], ["O", -0.88, 0.88, 1.5], ["O", 0.88, -0.88, -1.5], ["O", -0.88, 0.88, -1.5], ["O", 1.39, 1.39, 0.0], ["O", -1.39, -1.39, 0.0], ["Ge", 0.0, 0.0, 2.87], ["Ge", 0.0, 0.0, -2.87]]}, "notes": {"on all the methods": ["These values are for this defect alone, spread at random, with no clusters or precipitates. The higher concentrations may be far more than the crystal can dissolve.", "A charged defect comes with free carriers or with other defects that balance its charge, and their own scattering is left out, as is any heat that carriers conduct. For a shallow dopant, the free carriers can scatter more than the dopant does.", "The charge's pull on the ions is included only within the supercell. In 16 tests in r²SCAN, carrying it on to 11 Å by Coulomb's law typically raised the added resistivity by about 10% (from −4 to +21%), so it's probably a little low here, unless other charges screen that pull. The rates at the lowest frequencies typically rose by half, and at most nearly threefold, while some others fell. In 56 more tests it moved the lowest resonance by over 10% in about a tenth, and at most by a factor of two.", "Spin–orbit coupling is left out.", "In r²SCAN, the added resistivity at 1e20 per cm³ changes by 1.3% without the finest mesh of wavevectors, by relaxation times, and by 2.1% if the second neighbours' own force constants come from the strain alone.", "The pure crystal's own force constants and scattering rates were calculated once beforehand, in 280 core-hours, which the runs below leave out.", "VASP prints its BRMIX warning once in a charged cell's first, rough run, since that starts from neutral atoms' density. That one is harmless."]}, "run_times": ["r²SCAN relaxation in VASP (72 atoms): 671 s on 16 vCPUs (AMD EPYC).", "r²SCAN force constants in VASP (72 atoms): 1,558 s on 16 vCPUs (AMD EPYC).", "the change in the force constants, and the supercell's stability, 4 runs: 1 to 2 s each on 4 vCPUs (AMD EPYC).", "r²SCAN relaxation in VASP (192 atoms): 3,185 s on 32 vCPUs (AMD EPYC).", "r²SCAN force constants in VASP, 3 runs (192 atoms): 1,154 to 2,285 s each on 32 vCPUs (AMD EPYC, Intel Xeon).", "the T-matrix, and the Boltzmann equation in phono3py, 3 runs: 202 to 286 s each on 16 vCPUs (AMD EPYC).", "the scattering's phase shifts, for any resonances, 3 runs: 74 to 86 s each on 16 vCPUs (Intel Xeon).", "HSE06 relaxation in VASP (72 atoms): 524 s on 16 vCPUs (AMD EPYC).", "HSE06 force constants in VASP (72 atoms): 3,096 s on 16 vCPUs (Intel Xeon).", "PBEsol relaxation in VASP (72 atoms): 82 s on 16 vCPUs (AMD EPYC).", "PBEsol force constants in VASP (72 atoms): 444 s on 16 vCPUs (AMD EPYC)."]}